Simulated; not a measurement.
{"formula": "CaCo3O(PO4)3", "space_group": "P2_1/m", "property": "electric field gradients and quadrupole couplings", "method": {"name": "r²SCAN+U (U = 2.3 eV on Co)", "program": "dft", "known_error": "In our tests on 74 crystals, none a known magnet or with a U, 83 quadrupole couplings lay typically 10% from the measured ones, but small ones can be far off, and in four salts with nearly degenerate d orbitals Fe's Mössbauer splittings were mostly 1.6 to 3 times too large."}, "notes": ["The gradients are for atoms at rest. Vzz is the tensor's principal value of largest size. A coupling is the size of eQVzz/h, for the isotope's tabulated quadrupole moment Q (Stone, IAEA, INDC(NDS)-0833, 2021). A site's number counts its element's sites in the structure's order.", "The gradients are those of the magnetic state, whose order, uneven filling of the orbitals or slight distortion can give a site a gradient or an asymmetry that the structure's symmetry forbids. Where it makes a site's atoms differ, the largest is given. An NQR line leaves out the hyperfine field of that order, which would split it.", "The remaining notes are on the crystal's structure and ground state.", "In our tests on oxides, the gap in r²SCAN with a U missed measured ones by 0.5 eV on average, and was about as often too wide as too narrow.", "r²SCAN+U can choose the wrong magnetic order, or give one to a crystal that really has none."], "caution": "Some of these results are doubtful; see the notes after them.", "values": {"sites": {"Ca": {"Vzz_1e21_V_per_m2": -1.88, "asymmetry": 0.71, "isotope": "43Ca", "quadrupole_coupling_size_MHz": 1.86, "highest_NQR_line_MHz": 0.377}, "Co1": {"Vzz_1e21_V_per_m2": 16.8, "asymmetry": 0.64, "Vzz_axis": "at 45° to its shortest bond (to O)", "isotope": "59Co", "quadrupole_coupling_size_MHz": 171, "highest_NQR_line_MHz": 35.1}, "Co2": {"Vzz_1e21_V_per_m2": 15.6, "asymmetry": 0.28, "Vzz_axis": "at 24° to its shortest bond (to O)", "isotope": "59Co", "quadrupole_coupling_size_MHz": 159, "highest_NQR_line_MHz": 33.7}, "Co3": {"Vzz_1e21_V_per_m2": 23.1, "asymmetry": 0.1, "Vzz_axis": "towards a neighbouring O", "isotope": "59Co", "quadrupole_coupling_size_MHz": 234, "highest_NQR_line_MHz": 50.1}, "P1": {"Vzz_1e21_V_per_m2": 2.12, "asymmetry": 0.71}, "P2": {"Vzz_1e21_V_per_m2": -2.07, "asymmetry": 0.78}, "P3": {"Vzz_1e21_V_per_m2": 1.53, "asymmetry": 0.36}, "O1": {"Vzz_1e21_V_per_m2": 8.98, "asymmetry": 0.54, "isotope": "17O", "quadrupole_coupling_size_MHz": 5.56, "highest_NQR_line_MHz": 1.59}, "O2": {"Vzz_1e21_V_per_m2": -5.89, "asymmetry": 0.63, "isotope": "17O", "quadrupole_coupling_size_MHz": 3.65, "highest_NQR_line_MHz": 1.03}, "O3": {"Vzz_1e21_V_per_m2": 9.25, "asymmetry": 0.63, "isotope": "17O", "quadrupole_coupling_size_MHz": 5.73, "highest_NQR_line_MHz": 1.61}, "O4": {"Vzz_1e21_V_per_m2": 7.67, "asymmetry": 0.81, "isotope": "17O", "quadrupole_coupling_size_MHz": 4.75, "highest_NQR_line_MHz": 1.3}, "O5": {"Vzz_1e21_V_per_m2": -8.74, "asymmetry": 0.81, "isotope": "17O", "quadrupole_coupling_size_MHz": 5.41, "highest_NQR_line_MHz": 1.48}, "O6": {"Vzz_1e21_V_per_m2": 10.6, "asymmetry": 0.34, "isotope": "17O", "quadrupole_coupling_size_MHz": 6.58, "highest_NQR_line_MHz": 1.93}, "O7": {"Vzz_1e21_V_per_m2": 7.86, "asymmetry": 0.91, "isotope": "17O", "quadrupole_coupling_size_MHz": 4.87, "highest_NQR_line_MHz": 1.31}, "O8": {"Vzz_1e21_V_per_m2": 8.92, "asymmetry": 0.58, "isotope": "17O", "quadrupole_coupling_size_MHz": 5.52, "highest_NQR_line_MHz": 1.56}, "O9": {"Vzz_1e21_V_per_m2": 8.32, "asymmetry": 0.31, "isotope": "17O", "quadrupole_coupling_size_MHz": 5.15, "highest_NQR_line_MHz": 1.52}, "O10": {"Vzz_1e21_V_per_m2": 8.74, "asymmetry": 0.56, "isotope": "17O", "quadrupole_coupling_size_MHz": 5.41, "highest_NQR_line_MHz": 1.54}}}, "structure": {"cell": {"a": 7.393, "b": 6.323, "c": 10.139, "beta": 100.32}, "sites": [["Ca", "2e", 0.3353, 0.25, 0.8028], ["Co", "2a", 0, 0, 0], ["Co", "2e", 0.3479, 0.25, 0.2039], ["Co", "2e", 0.7944, 0.25, 0.4345], ["P", "2e", 0.2204, 0.25, 0.4877], ["P", "2e", 0.6815, 0.25, 0.1119], ["P", "2e", 0.7398, 0.25, 0.7595], ["O", "2e", 0.0263, 0.25, 0.3976], ["O", "2e", 0.125, 0.25, 0.0953], ["O", "2e", 0.3614, 0.25, 0.3964], ["O", "2e", 0.4883, 0.25, 0.0291], ["O", "2e", 0.6383, 0.25, 0.2559], ["O", "2e", 0.7937, 0.25, 0.6221], ["O", "2e", 0.9221, 0.25, 0.8661], ["O", "4f", 0.2072, 0.5497, 0.9055], ["O", "4f", 0.2433, 0.06, 0.5841], ["O", "4f", 0.3786, 0.5614, 0.2141]], "relaxed_in": "r²SCAN+U (U = 2.3 eV on Co)", "starting_structure": "a calculated one from the Materials Project"}, "ground_state": {"method": "r²SCAN+U", "program": "dft", "energy_above_hull_meV_per_atom": 36, "magnetic_order": "antiferromagnetic", "kind_of_order_is_decided_in_this_method": false}, "notes_on_the_results": {"notes": ["By Löwdin's projections, Co1's d orbitals hold 6.84 electrons, and dxy + dx²−y² − (dxz + dyz)/2 − dz² is +0.66, with z along the axis of Vzz; Co2's d orbitals hold 6.85 electrons, and dxy + dx²−y² − (dxz + dyz)/2 − dz² is +0.66, with z along the axis of Vzz; Co3's d orbitals hold 6.82 electrons, and dxy + dx²−y² − (dxz + dyz)/2 − dz² is +0.71, with z along the axis of Vzz. These counts move charge from anions to cations, so they compare only between sites with like neighbours, and to about 0.03 electron. A positive imbalance makes Vzz more positive, but uneven p orbitals, which aren't counted, often outweigh it.", "Where the asymmetry is near 1, Vzz's sign and axis say little.", "The remaining notes are on the crystal's structure and ground state.", "The electrons with a U may settle in several states, and this is the lowest that a search found in this cell."]}, "run_times": {"this_property": ["r²SCAN+U single point with electric field gradients (80 atoms, 48 k-points, spin-polarised): 4.6 min on 16 vCPUs (AMD EPYC).", "r²SCAN+U single point (80 atoms, 48 k-points, spin-polarised): 9.6 min on 16 vCPUs (AMD EPYC).", "Together these used 3.8 vCPU-hours."]}}